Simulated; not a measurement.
{"material": "amorphous Ta₀.₉Be₀.₁O₁.₄₃N₀.₆₁ on 4H-SiC", "family": "amorphous insulators on GaN and silicon carbide", "design": {"channel": "4H-SiC", "host": "Ta", "guest": "Be", "share": 0.1, "nitrogen": 0.3}, "what": "one periodic stack of amorphous Ta₀.₉Be₀.₁O₁.₄₃N₀.₆₁ and 4H-SiC(0001), with two interfaces", "formula": "Be3Ta29C120H24N23O53Si120", "method": "Quenched from the melt with the learned potential PET-MAD, and partly relaxed in r²SCAN with the channel's inner planes held. The barriers use this stack's line-up, HSE06 edges for the channel, and dielectric-dependent PBE0 edges for the vibrating glass. The channel is two mirrored halves, whose backs are capped with hydrogen and face each other across a gap.", "check_against_measurements": {"summary": "Barriers for holes were compared with 18 photoemission values from three groups, mostly of simple oxides on GaN. A change of insulator within one group's values was 0.63 eV off, against 1.03 eV for predicting no change, but among the metal oxides alone it was hardly better than predicting no change. Barriers for electrons failed the same check (1.6 eV off, no better than no change), and oxynitrides, the interface's own dipole and the other properties are unchecked.", "properties": {"barrier for holes": {"bar": "missed, with an error in a change of 0.63 eV, where 0.5 was allowed and predicting no change gives 1.03", "least_change_taken_as_resolved": "0.65 eV"}}, "failed": {"barrier for electrons": "an error in a change of 1.63 eV, against a bar of 0.50 and 1.60 for predicting no change"}}, "known_limit": "Against 12 measured cases on GaN and SiC, ten of this method's conduction edges were within about 0.8 eV, as often high as low. MgO's was about 3 eV too low, and that of an oxide of Al and Ti 1.5 eV too high. So a change in the barrier for electrons between insulators was no better than predicting none.", "caveats": ["By our own rule, a cell is partly crystallised if its cations' strongest Bragg peak is over half a perfect crystal's. Glassy ones have 0.15 to 0.4 of it, and some lie between.", "The hybrid's gaps of these glasses can miss those of real films by about 2 eV either way. Silica's is 9.9 eV against a measured 8.9 (Afanas'ev and Stesmans, 2000), and MgO's barriers on GaN are 2.3 eV for holes and 0.1 for electrons, against a measured 1.2 and 2.8 (Supardan and colleagues, 2019)."], "quench_ps": 13.8, "partly_crystallised": false, "strongest_bragg_peak_of_the_cations": 0.282, "barriers_ev": {"electrons": -0.259, "holes": 0.999}, "r2scan_gap_at_one_k_point_ev": 2.104, "largest_force_left_ev_angstrom": 0.09, "structure_from_learned_potential": {"lattice_angstrom": [[9.228, 5.328, 0.0], [-9.228, 5.328, 0.0], [0.0, 0.0, 44.631]], "sites_fractional": [["Si", 0.0026, 0.505, 0.6144], ["Si", 0.167, 0.8394, 0.613], ["Si", 0.0025, 0.0049, 0.6135], ["Si", 0.1669, 0.3404, 0.614], ["Si", 0.3351, 0.6735, 0.6141], ["Si", 0.3351, 0.1727, 0.6141], ["Si", 0.5, 0.5024, 0.6128], ["Si", 0.6698, 0.8344, 0.6133], ["Si", 0.4999, 0.0039, 0.6148], ["Si", 0.6636, 0.333, 0.6142], ["Si", 0.8352, 0.6694, 0.6128], ["Si", 0.8323, 0.1706, 0.6167], ["C", 0.1685, 0.6723, 0.5997], ["C", 0.3345, 0.0049, 0.6], ["C", 0.1683, 0.1729, 0.6001], ["C", 0.3344, 0.5063, 0.5997], ["C", 0.5027, 0.8378, 0.6005], ["C", 0.5003, 0.3364, 0.5992], ["C", 0.6677, 0.6677, 0.5995], ["C", 0.8347, 0.0042, 0.6009], ["C", 0.6661, 0.1681, 0.6005], ["C", 0.8329, 0.5003, 0.6005], ["C", 0.0001, 0.8371, 0.599], ["C", 0.9989, 0.3364, 0.6006], ["Si", 0.167, 0.6674, 0.5576], ["Si", 0.3337, 0.001, 0.5577], ["Si", 0.167, 0.1679, 0.5578], ["Si", 0.3332, 0.5011, 0.5576], ["Si", 0.5004, 0.8342, 0.5579], ["Si", 0.4999, 0.3335, 0.5574], ["Si", 0.6668, 0.6666, 0.5573], ["Si", 0.8336, 0.0012, 0.5581], ["Si", 0.6666, 0.1667, 0.5581], ["Si", 0.8331, 0.4995, 0.5579], ["Si", 0.0, 0.834, 0.5572], ["Si", 0.9993, 0.3335, 0.5581], ["C", 0.1667, 0.5, 0.5436], ["C", 0.3333, 0.8333, 0.5436], ["C", 0.1667, 1.0, 0.5436], ["C", 0.3333, 0.3333, 0.5436], ["C", 0.5, 0.6667, 0.5436], ["C", 0.5, 0.1667, 0.5436], ["C", 0.6667, 0.5, 0.5436], ["C", 0.8333, 0.8333, 0.5436], ["C", 0.6667, 1.0, 0.5436], ["C", 0.8333, 0.3333, 0.5436], ["C", 0.0, 0.6667, 0.5436], ["C", 0.0, 0.1667, 0.5436], ["Si", 0.1667, 0.5, 0.5012], ["Si", 0.3333, 0.8333, 0.5012], ["Si", 0.1667, 1.0, 0.5012], ["Si", 0.3333, 0.3333, 0.5012], ["Si", 0.5, 0.6667, 0.5012], ["Si", 0.5, 0.1667, 0.5012], ["Si", 0.6667, 0.5, 0.5012], ["Si", 0.8333, 0.8333, 0.5012], ["Si", 0.6667, 1.0, 0.5012], ["Si", 0.8333, 0.3333, 0.5012], ["Si", 0.0, 0.6667, 0.5012], ["Si", 0.0, 0.1667, 0.5012], ["C", 0.1667, 0.6667, 0.4871], ["C", 0.3333, 0.0, 0.4871], ["C", 0.1667, 0.1667, 0.4871], ["C", 0.3333, 0.5, 0.4871], ["C", 0.5, 0.8333, 0.4871], ["C", 0.5, 0.3333, 0.4871], ["C", 0.6667, 0.6667, 0.4871], ["C", 0.8333, 0.0, 0.4871], ["C", 0.6667, 0.1667, 0.4871], ["C", 0.8333, 0.5, 0.4871], ["C", 0.0, 0.8333, 0.4871], ["C", 0.0, 0.3333, 0.4871], ["Si", 0.1667, 0.6667, 0.4448], ["Si", 0.3333, 0.0, 0.4448], ["Si", 0.1667, 0.1667, 0.4448], ["Si", 0.3333, 0.5, 0.4448], ["Si", 0.5, 0.8333, 0.4448], ["Si", 0.5, 0.3333, 0.4448], ["Si", 0.6667, 0.6667, 0.4448], ["Si", 0.8333, 0.0, 0.4448], ["Si", 0.6667, 0.1667, 0.4448], ["Si", 0.8333, 0.5, 0.4448], ["Si", 0.0, 0.8333, 0.4448], ["Si", 0.0, 0.3333, 0.4448], ["C", 1.0, 0.5, 0.4308], ["C", 0.1667, 0.8333, 0.4308], ["C", 0.0, 0.0, 0.4308], ["C", 0.1667, 0.3333, 0.4308], ["C", 0.3333, 0.6667, 0.4308], ["C", 0.3333, 0.1667, 0.4308], ["C", 0.5, 0.5, 0.4308], ["C", 0.6667, 0.8333, 0.4308], ["C", 0.5, 1.0, 0.4308], ["C", 0.6667, 0.3333, 0.4308], ["C", 0.8333, 0.6667, 0.4308], ["C", 0.8333, 0.1667, 0.4308], ["Si", 1.0, 0.5, 0.3884], ["Si", 0.1667, 0.8333, 0.3884], ["Si", 0.0, 0.0, 0.3884], ["Si", 0.1667, 0.3333, 0.3884], ["Si", 0.3333, 0.6667, 0.3884], ["Si", 0.3333, 0.1667, 0.3884], ["Si", 0.5, 0.5, 0.3884], ["Si", 0.6667, 0.8333, 0.3884], ["Si", 0.5, 1.0, 0.3884], ["Si", 0.6667, 0.3333, 0.3884], ["Si", 0.8333, 0.6667, 0.3884], ["Si", 0.8333, 0.1667, 0.3884], ["C", 0.1667, 0.6667, 0.3742], ["C", 0.3333, 0.0, 0.3742], ["C", 0.1667, 0.1667, 0.3742], ["C", 0.3333, 0.5, 0.3742], ["C", 0.5, 0.8333, 0.3742], ["C", 0.5, 0.3333, 0.3742], ["C", 0.6667, 0.6667, 0.3742], ["C", 0.8333, 0.0, 0.3742], ["C", 0.6667, 0.1667, 0.3742], ["C", 0.8333, 0.5, 0.3742], ["C", 0.0, 0.8333, 0.3742], ["C", 0.0, 0.3333, 0.3742], ["H", 0.1667, 0.6667, 0.3503], ["H", 0.3333, 0.0, 0.3503], ["H", 0.1667, 0.1667, 0.3503], ["H", 0.3333, 0.5, 0.3503], ["H", 0.5, 0.8333, 0.3503], ["H", 0.5, 0.3333, 0.3503], ["H", 0.6667, 0.6667, 0.3503], ["H", 0.8333, 0.0, 0.3503], ["H", 0.6667, 0.1667, 0.3503], ["H", 0.8333, 0.5, 0.3503], ["H", 0.0, 0.8333, 0.3503], ["H", 0.0, 0.3333, 0.3503], ["Si", 0.9948, 0.4979, 0.9995], ["Si", 0.1674, 0.8374, 0.0012], ["Si", 0.9944, 0.9993, 0.9992], ["Si", 0.164, 0.3346, 0.0007], ["Si", 0.3328, 0.6696, 0.9995], ["Si", 0.3313, 0.1668, 0.9971], ["Si", 0.4916, 0.4973, 0.9993], ["Si", 0.6629, 0.8298, 0.9982], ["Si", 0.4981, 0.0018, 0.0006], ["Si", 0.6634, 0.3341, 0.0006], ["Si", 0.8325, 0.6688, 0.0001], ["Si", 0.8309, 0.1687, 0.0003], ["C", 0.1631, 0.6659, 0.0134], ["C", 0.3334, 0.0044, 0.0145], ["C", 0.1644, 0.1648, 0.0127], ["C", 0.3289, 0.5014, 0.0146], ["C", 0.5008, 0.8352, 0.0139], ["C", 0.4958, 0.3319, 0.013], ["C", 0.6634, 0.665, 0.0134], ["C", 0.8289, 0.9994, 0.013], ["C", 0.6655, 0.1684, 0.0141], ["C", 0.8307, 0.5014, 0.0139], ["C", 0.9983, 0.836, 0.0139], ["C", 0.9967, 0.3337, 0.0146], ["Si", 0.1661, 0.666, 0.056], ["Si", 0.3335, 0.0015, 0.0564], ["Si", 0.1666, 0.1658, 0.0558], ["Si", 0.3326, 0.5005, 0.0564], ["Si", 0.5005, 0.8334, 0.0562], ["Si", 0.4987, 0.3327, 0.0559], ["Si", 0.6658, 0.6663, 0.0559], ["Si", 0.8324, 0.9997, 0.056], ["Si", 0.6665, 0.1668, 0.0565], ["Si", 0.8329, 0.5004, 0.0564], ["Si", 0.9998, 0.8342, 0.0564], ["Si", 0.9996, 0.3337, 0.0565], ["C", 0.1667, 0.5, 0.0704], ["C", 0.3333, 0.8333, 0.0704], ["C", 0.1667, 1.0, 0.0704], ["C", 0.3333, 0.3333, 0.0704], ["C", 0.5, 0.6667, 0.0704], ["C", 0.5, 0.1667, 0.0704], ["C", 0.6667, 0.5, 0.0704], ["C", 0.8333, 0.8333, 0.0704], ["C", 0.6667, 1.0, 0.0704], ["C", 0.8333, 0.3333, 0.0704], ["C", 0.0, 0.6667, 0.0704], ["C", 0.0, 0.1667, 0.0704], ["Si", 0.1667, 0.5, 0.1128], ["Si", 0.3333, 0.8333, 0.1128], ["Si", 0.1667, 1.0, 0.1128], ["Si", 0.3333, 0.3333, 0.1128], ["Si", 0.5, 0.6667, 0.1128], ["Si", 0.5, 0.1667, 0.1128], ["Si", 0.6667, 0.5, 0.1128], ["Si", 0.8333, 0.8333, 0.1128], ["Si", 0.6667, 1.0, 0.1128], ["Si", 0.8333, 0.3333, 0.1128], ["Si", 0.0, 0.6667, 0.1128], ["Si", 0.0, 0.1667, 0.1128], ["C", 0.1667, 0.6667, 0.127], ["C", 0.3333, 0.0, 0.127], ["C", 0.1667, 0.1667, 0.127], ["C", 0.3333, 0.5, 0.127], ["C", 0.5, 0.8333, 0.127], ["C", 0.5, 0.3333, 0.127], ["C", 0.6667, 0.6667, 0.127], ["C", 0.8333, 0.0, 0.127], ["C", 0.6667, 0.1667, 0.127], ["C", 0.8333, 0.5, 0.127], ["C", 0.0, 0.8333, 0.127], ["C", 0.0, 0.3333, 0.127], ["Si", 0.1667, 0.6667, 0.1693], ["Si", 0.3333, 0.0, 0.1693], ["Si", 0.1667, 0.1667, 0.1693], ["Si", 0.3333, 0.5, 0.1693], ["Si", 0.5, 0.8333, 0.1693], ["Si", 0.5, 0.3333, 0.1693], ["Si", 0.6667, 0.6667, 0.1693], ["Si", 0.8333, 0.0, 0.1693], ["Si", 0.6667, 0.1667, 0.1693], ["Si", 0.8333, 0.5, 0.1693], ["Si", 0.0, 0.8333, 0.1693], ["Si", 0.0, 0.3333, 0.1693], ["C", 1.0, 0.5, 0.1832], ["C", 0.1667, 0.8333, 0.1832], ["C", 0.0, 0.0, 0.1832], ["C", 0.1667, 0.3333, 0.1832], ["C", 0.3333, 0.6667, 0.1832], ["C", 0.3333, 0.1667, 0.1832], ["C", 0.5, 0.5, 0.1832], ["C", 0.6667, 0.8333, 0.1832], ["C", 0.5, 1.0, 0.1832], ["C", 0.6667, 0.3333, 0.1832], ["C", 0.8333, 0.6667, 0.1832], ["C", 0.8333, 0.1667, 0.1832], ["Si", 1.0, 0.5, 0.2257], ["Si", 0.1667, 0.8333, 0.2257], ["Si", 0.0, 0.0, 0.2257], ["Si", 0.1667, 0.3333, 0.2257], ["Si", 0.3333, 0.6667, 0.2257], ["Si", 0.3333, 0.1667, 0.2257], ["Si", 0.5, 0.5, 0.2257], ["Si", 0.6667, 0.8333, 0.2257], ["Si", 0.5, 1.0, 0.2257], ["Si", 0.6667, 0.3333, 0.2257], ["Si", 0.8333, 0.6667, 0.2257], ["Si", 0.8333, 0.1667, 0.2257], ["C", 0.1667, 0.6667, 0.2398], ["C", 0.3333, 0.0, 0.2398], ["C", 0.1667, 0.1667, 0.2398], ["C", 0.3333, 0.5, 0.2398], ["C", 0.5, 0.8333, 0.2398], ["C", 0.5, 0.3333, 0.2398], ["C", 0.6667, 0.6667, 0.2398], ["C", 0.8333, 0.0, 0.2398], ["C", 0.6667, 0.1667, 0.2398], ["C", 0.8333, 0.5, 0.2398], ["C", 0.0, 0.8333, 0.2398], ["C", 0.0, 0.3333, 0.2398], ["H", 0.1667, 0.6667, 0.2638], ["H", 0.3333, 0.0, 0.2638], ["H", 0.1667, 0.1667, 0.2638], ["H", 0.3333, 0.5, 0.2638], ["H", 0.5, 0.8333, 0.2638], ["H", 0.5, 0.3333, 0.2638], ["H", 0.6667, 0.6667, 0.2638], ["H", 0.8333, 0.0, 0.2638], ["H", 0.6667, 0.1667, 0.2638], ["H", 0.8333, 0.5, 0.2638], ["H", 0.0, 0.8333, 0.2638], ["H", 0.0, 0.3333, 0.2638], ["O", 0.967, 0.9912, 0.961], ["O", 0.1824, 0.4046, 0.8254], ["Ta", 0.6491, 0.5964, 0.816], ["N", 0.6645, 0.6676, 0.7141], ["O", 0.6343, 0.9201, 0.7901], ["O", 0.8027, 0.9442, 0.9057], ["Ta", 0.6194, 0.0262, 0.883], ["O", 0.7027, 0.1741, 0.9127], ["Ta", 0.811, 0.3444, 0.936], ["N", 0.4784, 0.3373, 0.7072], ["O", 0.3395, 0.6904, 0.6513], ["O", 0.1262, 0.1447, 0.9137], ["N", 0.5201, 0.0987, 0.8603], ["Ta", 0.3385, 0.3625, 0.6758], ["O", 0.9864, 0.3351, 0.914], ["O", 0.1922, 0.983, 0.7552], ["O", 0.1872, 0.1734, 0.7026], ["O", 0.2997, 0.7254, 0.8107], ["N", 0.3377, 0.0297, 0.7042], ["O", 0.6557, 0.6445, 0.919], ["N", 0.3518, 0.6962, 0.9615], ["O", 0.6445, 0.6562, 0.865], ["O", 0.966, 0.4749, 0.9631], ["Ta", 0.4545, 0.7603, 0.7839], ["Ta", 0.1693, 0.0694, 0.8424], ["O", 0.9802, 0.5284, 0.8063], ["O", 0.4911, 0.1896, 0.7552], ["N", 0.2702, 0.9709, 0.9088], ["O", 0.2947, 0.1905, 0.8707], ["N", 0.673, 0.1806, 0.7992], ["Ta", 0.806, 0.8576, 0.8642], ["O", 0.8554, 0.5408, 0.7048], ["O", 0.8375, 0.0019, 0.7015], ["Ta", 0.0048, 0.1855, 0.9384], ["O", 0.4983, 0.6389, 0.8115], ["O", 0.4874, 0.0003, 0.9643], ["N", 0.0478, 0.8391, 0.7032], ["O", 0.0195, 0.0056, 0.65], ["N", 0.3389, 0.1793, 0.653], ["Be", 0.4345, 0.844, 0.6679], ["O", 0.1579, 0.848, 0.6498], ["O", 0.2168, 0.1717, 0.8058], ["N", 0.1582, 0.8893, 0.8478], ["O", 0.9791, 0.0332, 0.8503], ["Ta", 0.2036, 0.8291, 0.7335], ["O", 0.4422, 0.6316, 0.7543], ["Ta", 0.6534, 0.4993, 0.8883], ["Ta", 0.8373, 0.1833, 0.6958], ["Ta", 0.7798, 0.0824, 0.8172], ["O", 0.6738, 0.816, 0.6497], ["O", 0.2934, 0.3192, 0.7564], ["O", 0.814, 0.7783, 0.8222], ["O", 0.4894, 0.491, 0.6495], ["N", 0.1388, 0.3107, 0.963], ["O", 0.516, 0.8431, 0.6964], ["Be", 0.8933, 0.5576, 0.7373], ["O", 0.8486, 0.6919, 0.9634], ["N", 0.1838, 0.3668, 0.6522], ["N", 0.46, 0.491, 0.9623], ["N", 0.6864, 0.9358, 0.851], ["Ta", 0.6598, 0.2585, 0.8382], ["O", 0.4809, 0.8762, 0.9075], ["O", 0.5002, 0.3395, 0.9055], ["O", 0.6648, 0.8136, 0.9608], ["O", 0.8407, 0.4186, 0.7563], ["O", 0.9563, 0.1574, 0.7941], ["Ta", 0.1122, 0.795, 0.886], ["N", 0.6364, 0.5335, 0.7747], ["Ta", 0.1552, 0.0054, 0.6787], ["O", 0.7767, 0.1305, 0.7432], ["O", 0.3305, 0.1676, 0.9596], ["Ta", 0.3106, 0.1626, 0.9158], ["Ta", 0.506, 0.1982, 0.6824], ["O", 0.3255, 0.4981, 0.701], ["Ta", 0.8345, 0.8105, 0.9327], ["N", 0.8289, 0.1751, 0.6548], ["Be", 0.0055, 0.5093, 0.772], ["Ta", 0.1402, 0.5607, 0.8268], ["Ta", 0.5304, 0.5244, 0.7395], ["Ta", 0.3193, 0.165, 0.7378], ["O", 0.0452, 0.6611, 0.7522], ["N", 0.8106, 0.2218, 0.8489], ["N", 0.9263, 0.7852, 0.896], ["Ta", 0.333, 0.8552, 0.9392], ["O", 0.6391, 0.314, 0.6504], ["O", 0.4853, 0.9943, 0.6519], ["O", 0.6696, 0.2122, 0.7049], ["O", 0.6715, 0.3292, 0.9635], ["O", 0.0138, 0.3578, 0.7035], ["Ta", 0.6764, 0.8234, 0.6918], ["Ta", 0.6886, 0.2262, 0.7569], ["O", 0.1854, 0.8536, 0.9654], ["O", 0.1788, 0.6847, 0.6998], ["Ta", 0.4675, 0.6306, 0.9378], ["O", 0.3582, 0.834, 0.755], ["N", 0.3334, 0.5402, 0.9042], ["Ta", 0.1502, 0.3041, 0.7882], ["N", 0.1088, 0.6019, 0.866], ["N", 0.6545, 0.443, 0.8449], ["O", 0.8488, 0.6715, 0.6494], ["O", 0.7994, 0.4693, 0.9065], ["Ta", 0.154, 0.5277, 0.9026], ["O", 0.1114, 0.4412, 0.7708], ["Ta", 0.1622, 0.5105, 0.68], ["N", 0.0263, 0.5284, 0.6525], ["O", 0.8342, 0.1765, 0.9626], ["N", 0.1594, 0.6902, 0.9197], ["Ta", 0.9814, 0.667, 0.6771]]}, "structure_after_r2scan": {"lattice_angstrom": [[9.228, 5.328, 0.0], [-9.228, 5.328, 0.0], [0.0, 0.0, 44.631]], "sites_fractional": [["Si", 0.0031, 0.501, 0.6145], ["Si", 0.1669, 0.8349, 0.613], ["Si", 0.0026, 0.0007, 0.6138], ["Si", 0.1676, 0.3358, 0.614], ["Si", 0.3354, 0.6695, 0.6142], ["Si", 0.3353, 0.168, 0.6143], ["Si", 0.5003, 0.4987, 0.613], ["Si", 0.6697, 0.8307, 0.6131], ["Si", 0.4998, 0.9996, 0.6148], ["Si", 0.6639, 0.3292, 0.6143], ["Si", 0.8353, 0.6657, 0.6132], ["Si", 0.8325, 0.1663, 0.6166], ["C", 0.1687, 0.6687, 0.5998], ["C", 0.3345, 0.0009, 0.6002], ["C", 0.1684, 0.1686, 0.6003], ["C", 0.3349, 0.5028, 0.5999], ["C", 0.5028, 0.8344, 0.6005], ["C", 0.5005, 0.3331, 0.5995], ["C", 0.668, 0.6642, 0.5997], ["C", 0.8351, 0.0006, 0.601], ["C", 0.6664, 0.1647, 0.6006], ["C", 0.8332, 0.4972, 0.6008], ["C", 0.0, 0.8334, 0.5993], ["C", 0.9995, 0.3326, 0.6008], ["Si", 0.167, 0.6669, 0.5576], ["Si", 0.3337, 0.0004, 0.5577], ["Si", 0.1671, 0.1672, 0.5578], ["Si", 0.3334, 0.5006, 0.5577], ["Si", 0.5004, 0.8337, 0.5578], ["Si", 0.4998, 0.3329, 0.5575], ["Si", 0.6668, 0.6658, 0.5574], ["Si", 0.8338, 0.0006, 0.5581], ["Si", 0.6667, 0.166, 0.5581], ["Si", 0.8331, 0.4989, 0.558], ["Si", 0.9999, 0.8333, 0.5573], ["Si", 0.9995, 0.3329, 0.5582], ["C", 0.1667, 0.5, 0.5436], ["C", 0.3333, 0.8333, 0.5436], ["C", 0.1667, 1.0, 0.5436], ["C", 0.3333, 0.3333, 0.5436], ["C", 0.5, 0.6667, 0.5436], ["C", 0.5, 0.1667, 0.5436], ["C", 0.6667, 0.5, 0.5436], ["C", 0.8333, 0.8333, 0.5436], ["C", 0.6667, 1.0, 0.5436], ["C", 0.8333, 0.3333, 0.5436], ["C", 0.0, 0.6667, 0.5436], ["C", 0.0, 0.1667, 0.5436], ["Si", 0.1667, 0.5, 0.5012], ["Si", 0.3333, 0.8333, 0.5012], ["Si", 0.1667, 1.0, 0.5012], ["Si", 0.3333, 0.3333, 0.5012], ["Si", 0.5, 0.6667, 0.5012], ["Si", 0.5, 0.1667, 0.5012], ["Si", 0.6667, 0.5, 0.5012], ["Si", 0.8333, 0.8333, 0.5012], ["Si", 0.6667, 1.0, 0.5012], ["Si", 0.8333, 0.3333, 0.5012], ["Si", 0.0, 0.6667, 0.5012], ["Si", 0.0, 0.1667, 0.5012], ["C", 0.1667, 0.6667, 0.4871], ["C", 0.3333, 0.0, 0.4871], ["C", 0.1667, 0.1667, 0.4871], ["C", 0.3333, 0.5, 0.4871], ["C", 0.5, 0.8333, 0.4871], ["C", 0.5, 0.3333, 0.4871], ["C", 0.6667, 0.6667, 0.4871], ["C", 0.8333, 0.0, 0.4871], ["C", 0.6667, 0.1667, 0.4871], ["C", 0.8333, 0.5, 0.4871], ["C", 0.0, 0.8333, 0.4871], ["C", 0.0, 0.3333, 0.4871], ["Si", 0.1667, 0.6667, 0.4448], ["Si", 0.3333, 0.0, 0.4448], ["Si", 0.1667, 0.1667, 0.4448], ["Si", 0.3333, 0.5, 0.4448], ["Si", 0.5, 0.8333, 0.4448], ["Si", 0.5, 0.3333, 0.4448], ["Si", 0.6667, 0.6667, 0.4448], ["Si", 0.8333, 0.0, 0.4448], ["Si", 0.6667, 0.1667, 0.4448], ["Si", 0.8333, 0.5, 0.4448], ["Si", 0.0, 0.8333, 0.4448], ["Si", 0.0, 0.3333, 0.4448], ["C", 1.0, 0.5, 0.4308], ["C", 0.1667, 0.8333, 0.4308], ["C", 0.0, 0.0, 0.4308], ["C", 0.1667, 0.3333, 0.4308], ["C", 0.3333, 0.6667, 0.4308], ["C", 0.3333, 0.1667, 0.4308], ["C", 0.5, 0.5, 0.4308], ["C", 0.6667, 0.8333, 0.4308], ["C", 0.5, 1.0, 0.4308], ["C", 0.6667, 0.3333, 0.4308], ["C", 0.8333, 0.6667, 0.4308], ["C", 0.8333, 0.1667, 0.4308], ["Si", 1.0, 0.5, 0.3884], ["Si", 0.1667, 0.8333, 0.3884], ["Si", 0.0, 0.0, 0.3884], ["Si", 0.1667, 0.3333, 0.3884], ["Si", 0.3333, 0.6667, 0.3884], ["Si", 0.3333, 0.1667, 0.3884], ["Si", 0.5, 0.5, 0.3884], ["Si", 0.6667, 0.8333, 0.3884], ["Si", 0.5, 1.0, 0.3884], ["Si", 0.6667, 0.3333, 0.3884], ["Si", 0.8333, 0.6667, 0.3884], ["Si", 0.8333, 0.1667, 0.3884], ["C", 0.1667, 0.6667, 0.3742], ["C", 0.3333, 0.0, 0.3742], ["C", 0.1667, 0.1667, 0.3742], ["C", 0.3333, 0.5, 0.3742], ["C", 0.5, 0.8333, 0.3742], ["C", 0.5, 0.3333, 0.3742], ["C", 0.6667, 0.6667, 0.3742], ["C", 0.8333, 0.0, 0.3742], ["C", 0.6667, 0.1667, 0.3742], ["C", 0.8333, 0.5, 0.3742], ["C", 0.0, 0.8333, 0.3742], ["C", 0.0, 0.3333, 0.3742], ["H", 0.1667, 0.6667, 0.3503], ["H", 0.3333, 0.0, 0.3503], ["H", 0.1667, 0.1667, 0.3503], ["H", 0.3333, 0.5, 0.3503], ["H", 0.5, 0.8333, 0.3503], ["H", 0.5, 0.3333, 0.3503], ["H", 0.6667, 0.6667, 0.3503], ["H", 0.8333, 0.0, 0.3503], ["H", 0.6667, 0.1667, 0.3503], ["H", 0.8333, 0.5, 0.3503], ["H", 0.0, 0.8333, 0.3503], ["H", 0.0, 0.3333, 0.3503], ["Si", 0.9959, 0.4971, 0.9998], ["Si", 0.1689, 0.8354, 0.0012], ["Si", 0.9956, 0.9982, 0.9996], ["Si", 0.165, 0.333, 0.001], ["Si", 0.334, 0.6687, 0.9996], ["Si", 0.3318, 0.165, 0.9974], ["Si", 0.4932, 0.4968, 0.9995], ["Si", 0.664, 0.8288, 0.9986], ["Si", 0.4991, 0.0006, 0.0008], ["Si", 0.6647, 0.3329, 0.0007], ["Si", 0.8339, 0.6682, 0.0003], ["Si", 0.8326, 0.1677, 0.0007], ["C", 0.164, 0.6647, 0.0134], ["C", 0.3341, 0.0028, 0.0145], ["C", 0.1653, 0.1637, 0.013], ["C", 0.3301, 0.5004, 0.0145], ["C", 0.5017, 0.8344, 0.014], ["C", 0.497, 0.331, 0.0129], ["C", 0.6648, 0.6643, 0.0136], ["C", 0.83, 0.9984, 0.0132], ["C", 0.6664, 0.1672, 0.0141], ["C", 0.8315, 0.5007, 0.0139], ["C", 0.0004, 0.8351, 0.0138], ["C", 0.9981, 0.3331, 0.0147], ["Si", 0.1661, 0.6656, 0.0561], ["Si", 0.3336, 0.0012, 0.0564], ["Si", 0.1667, 0.1654, 0.0559], ["Si", 0.3326, 0.5004, 0.0564], ["Si", 0.5007, 0.8333, 0.0562], ["Si", 0.499, 0.3325, 0.0558], ["Si", 0.666, 0.6661, 0.056], ["Si", 0.8323, 0.9994, 0.0561], ["Si", 0.6666, 0.1666, 0.0565], ["Si", 0.8329, 0.5003, 0.0563], ["Si", 0.0003, 0.8341, 0.0564], ["Si", 0.9998, 0.3336, 0.0566], ["C", 0.1667, 0.5, 0.0704], ["C", 0.3333, 0.8333, 0.0704], ["C", 0.1667, 1.0, 0.0704], ["C", 0.3333, 0.3333, 0.0704], ["C", 0.5, 0.6667, 0.0704], ["C", 0.5, 0.1667, 0.0704], ["C", 0.6667, 0.5, 0.0704], ["C", 0.8333, 0.8333, 0.0704], ["C", 0.6667, 1.0, 0.0704], ["C", 0.8333, 0.3333, 0.0704], ["C", 0.0, 0.6667, 0.0704], ["C", 0.0, 0.1667, 0.0704], ["Si", 0.1667, 0.5, 0.1128], ["Si", 0.3333, 0.8333, 0.1128], ["Si", 0.1667, 1.0, 0.1128], ["Si", 0.3333, 0.3333, 0.1128], ["Si", 0.5, 0.6667, 0.1128], ["Si", 0.5, 0.1667, 0.1128], ["Si", 0.6667, 0.5, 0.1128], ["Si", 0.8333, 0.8333, 0.1128], ["Si", 0.6667, 1.0, 0.1128], ["Si", 0.8333, 0.3333, 0.1128], ["Si", 0.0, 0.6667, 0.1128], ["Si", 0.0, 0.1667, 0.1128], ["C", 0.1667, 0.6667, 0.127], ["C", 0.3333, 0.0, 0.127], ["C", 0.1667, 0.1667, 0.127], ["C", 0.3333, 0.5, 0.127], ["C", 0.5, 0.8333, 0.127], ["C", 0.5, 0.3333, 0.127], ["C", 0.6667, 0.6667, 0.127], ["C", 0.8333, 0.0, 0.127], ["C", 0.6667, 0.1667, 0.127], ["C", 0.8333, 0.5, 0.127], ["C", 0.0, 0.8333, 0.127], ["C", 0.0, 0.3333, 0.127], ["Si", 0.1667, 0.6667, 0.1693], ["Si", 0.3333, 0.0, 0.1693], ["Si", 0.1667, 0.1667, 0.1693], ["Si", 0.3333, 0.5, 0.1693], ["Si", 0.5, 0.8333, 0.1693], ["Si", 0.5, 0.3333, 0.1693], ["Si", 0.6667, 0.6667, 0.1693], ["Si", 0.8333, 0.0, 0.1693], ["Si", 0.6667, 0.1667, 0.1693], ["Si", 0.8333, 0.5, 0.1693], ["Si", 0.0, 0.8333, 0.1693], ["Si", 0.0, 0.3333, 0.1693], ["C", 1.0, 0.5, 0.1832], ["C", 0.1667, 0.8333, 0.1832], ["C", 0.0, 0.0, 0.1832], ["C", 0.1667, 0.3333, 0.1832], ["C", 0.3333, 0.6667, 0.1832], ["C", 0.3333, 0.1667, 0.1832], ["C", 0.5, 0.5, 0.1832], ["C", 0.6667, 0.8333, 0.1832], ["C", 0.5, 1.0, 0.1832], ["C", 0.6667, 0.3333, 0.1832], ["C", 0.8333, 0.6667, 0.1832], ["C", 0.8333, 0.1667, 0.1832], ["Si", 1.0, 0.5, 0.2257], ["Si", 0.1667, 0.8333, 0.2257], ["Si", 0.0, 0.0, 0.2257], ["Si", 0.1667, 0.3333, 0.2257], ["Si", 0.3333, 0.6667, 0.2257], ["Si", 0.3333, 0.1667, 0.2257], ["Si", 0.5, 0.5, 0.2257], ["Si", 0.6667, 0.8333, 0.2257], ["Si", 0.5, 1.0, 0.2257], ["Si", 0.6667, 0.3333, 0.2257], ["Si", 0.8333, 0.6667, 0.2257], ["Si", 0.8333, 0.1667, 0.2257], ["C", 0.1667, 0.6667, 0.2398], ["C", 0.3333, 0.0, 0.2398], ["C", 0.1667, 0.1667, 0.2398], ["C", 0.3333, 0.5, 0.2398], ["C", 0.5, 0.8333, 0.2398], ["C", 0.5, 0.3333, 0.2398], ["C", 0.6667, 0.6667, 0.2398], ["C", 0.8333, 0.0, 0.2398], ["C", 0.6667, 0.1667, 0.2398], ["C", 0.8333, 0.5, 0.2398], ["C", 0.0, 0.8333, 0.2398], ["C", 0.0, 0.3333, 0.2398], ["H", 0.1667, 0.6667, 0.2638], ["H", 0.3333, 0.0, 0.2638], ["H", 0.1667, 0.1667, 0.2638], ["H", 0.3333, 0.5, 0.2638], ["H", 0.5, 0.8333, 0.2638], ["H", 0.5, 0.3333, 0.2638], ["H", 0.6667, 0.6667, 0.2638], ["H", 0.8333, 0.0, 0.2638], ["H", 0.6667, 0.1667, 0.2638], ["H", 0.8333, 0.5, 0.2638], ["H", 0.0, 0.8333, 0.2638], ["H", 0.0, 0.3333, 0.2638], ["O", 0.9681, 0.9902, 0.9614], ["O", 0.1911, 0.3961, 0.8265], ["Ta", 0.658, 0.587, 0.8163], ["N", 0.6598, 0.6556, 0.7138], ["O", 0.6492, 0.9144, 0.7915], ["O", 0.8118, 0.9471, 0.9062], ["Ta", 0.6338, 0.0204, 0.8833], ["O", 0.71, 0.1696, 0.9132], ["Ta", 0.815, 0.3403, 0.9365], ["N", 0.4805, 0.3235, 0.7074], ["O", 0.3403, 0.6831, 0.6516], ["O", 0.1283, 0.1397, 0.9136], ["N", 0.5299, 0.0893, 0.8608], ["Ta", 0.3414, 0.3547, 0.676], ["O", 0.9925, 0.3365, 0.9145], ["O", 0.2002, 0.9732, 0.7559], ["O", 0.191, 0.1616, 0.7039], ["O", 0.3143, 0.7227, 0.8117], ["N", 0.3424, 0.0179, 0.705], ["O", 0.6586, 0.6425, 0.9185], ["N", 0.3537, 0.693, 0.9614], ["O", 0.6559, 0.6513, 0.8646], ["O", 0.9687, 0.4743, 0.9633], ["Ta", 0.4668, 0.7575, 0.7846], ["Ta", 0.1725, 0.0749, 0.842], ["O", 0.9852, 0.5268, 0.8073], ["O", 0.499, 0.184, 0.7565], ["N", 0.2752, 0.9674, 0.9087], ["O", 0.2973, 0.1898, 0.8709], ["N", 0.6868, 0.1702, 0.8], ["Ta", 0.8233, 0.8483, 0.8632], ["O", 0.8604, 0.5323, 0.7053], ["O", 0.8388, 0.9915, 0.7014], ["Ta", 0.0086, 0.1839, 0.9384], ["O", 0.5114, 0.6334, 0.8125], ["O", 0.4892, 0.9979, 0.9643], ["N", 0.052, 0.8312, 0.7036], ["O", 0.0203, 0.0002, 0.6505], ["N", 0.3389, 0.1708, 0.6536], ["Be", 0.436, 0.837, 0.6679], ["O", 0.1583, 0.8398, 0.6501], ["O", 0.2328, 0.1741, 0.8055], ["N", 0.1584, 0.8941, 0.848], ["O", 0.9762, 0.0374, 0.8462], ["Ta", 0.214, 0.8239, 0.7332], ["O", 0.4494, 0.6216, 0.7562], ["Ta", 0.6572, 0.4927, 0.8885], ["Ta", 0.8386, 0.1733, 0.6957], ["Ta", 0.7975, 0.0733, 0.8194], ["O", 0.6724, 0.8113, 0.6494], ["O", 0.3038, 0.3159, 0.756], ["O", 0.8289, 0.768, 0.8226], ["O", 0.4907, 0.4853, 0.65], ["N", 0.1412, 0.3063, 0.9634], ["O", 0.5187, 0.8378, 0.6966], ["Be", 0.9036, 0.5466, 0.7375], ["O", 0.8494, 0.6916, 0.9636], ["N", 0.1865, 0.3573, 0.6525], ["N", 0.4643, 0.4921, 0.9623], ["N", 0.6956, 0.9227, 0.8519], ["Ta", 0.6694, 0.2474, 0.8385], ["O", 0.4906, 0.8733, 0.9083], ["O", 0.5043, 0.3344, 0.9064], ["O", 0.667, 0.8122, 0.961], ["O", 0.8517, 0.4093, 0.7571], ["O", 0.97, 0.1593, 0.7934], ["Ta", 0.1167, 0.7936, 0.8855], ["N", 0.6409, 0.5242, 0.775], ["Ta", 0.1553, 0.9976, 0.6786], ["O", 0.7804, 0.1192, 0.7435], ["O", 0.3295, 0.1627, 0.9598], ["Ta", 0.313, 0.1598, 0.9161], ["Ta", 0.5091, 0.1879, 0.682], ["O", 0.3251, 0.4862, 0.702], ["Ta", 0.8329, 0.8104, 0.9333], ["N", 0.8299, 0.1675, 0.6548], ["Be", 0.013, 0.5092, 0.7731], ["Ta", 0.1496, 0.5548, 0.8256], ["Ta", 0.5323, 0.5126, 0.7398], ["Ta", 0.3267, 0.1553, 0.7385], ["O", 0.0528, 0.6541, 0.7524], ["N", 0.8198, 0.212, 0.8511], ["N", 0.9313, 0.7856, 0.8964], ["Ta", 0.3381, 0.853, 0.9389], ["O", 0.6412, 0.3082, 0.6507], ["O", 0.4861, 0.9882, 0.6521], ["O", 0.672, 0.2017, 0.7053], ["O", 0.674, 0.3263, 0.9635], ["O", 0.0155, 0.3487, 0.7036], ["Ta", 0.6765, 0.8147, 0.6913], ["Ta", 0.6971, 0.2174, 0.7578], ["O", 0.1901, 0.847, 0.9652], ["O", 0.1822, 0.6755, 0.7], ["Ta", 0.4702, 0.6289, 0.9377], ["O", 0.3668, 0.8259, 0.7554], ["N", 0.3348, 0.5343, 0.9045], ["Ta", 0.1629, 0.3045, 0.7881], ["N", 0.1178, 0.6054, 0.8643], ["N", 0.658, 0.4307, 0.8458], ["O", 0.8491, 0.666, 0.6501], ["O", 0.8041, 0.4657, 0.9065], ["Ta", 0.1575, 0.5256, 0.9007], ["O", 0.1283, 0.4506, 0.7738], ["Ta", 0.1635, 0.5016, 0.68], ["N", 0.0279, 0.5207, 0.6528], ["O", 0.8388, 0.1761, 0.963], ["N", 0.1636, 0.687, 0.9185], ["Ta", 0.9826, 0.6589, 0.6772]]}, "definitions": "The barrier for holes is the channel's valence edge less the insulator's, and that for electrons is the insulator's conduction edge less the channel's. By our own rule, the glass's valence edge passes over one filled level for every 20 anions, which in oxides usually puts it 0.2 to 0.7 eV under the highest, and with nitrogen can put it further. Its conduction edge passes over up to as many empty levels that are spread over fewer than ten atoms.", "run_times": ["r²SCAN and HSE06 on the channel's crystal (8 atoms): 8 s on 16 vCPUs (Intel Xeon).", "melt, quench and vibrations of the glass with PET-MAD, 6 runs (101 atoms): 1,481 to 1,685 s each on 4 vCPUs (AMD EPYC).", "r²SCAN relaxation of the glass in the DFT code, 6 runs (101 atoms): 166 to 903 s each on 16 vCPUs (Intel Xeon).", "levels of the glass in the DFT code, once with HSE06 and twice with dielectric-dependent PBE0, 6 runs (101 atoms): 319 to 426 s each on 16 vCPUs (Intel Xeon).", "melt and quench of the insulator on the channel with PET-MAD, 10 runs (276 atoms): 1,083 to 1,763 s each on 16 vCPUs (AMD EPYC).", "r²SCAN relaxation of the stack in the DFT code, 10 runs (372 atoms): 235 to 681 s each on 16 vCPUs (Intel Xeon)."]}